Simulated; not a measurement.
{"formula": "SrGe2B2O8", "space_group": "Pnma", "property": "effective masses", "method": {"name": "r²SCAN without spin–orbit coupling or phonons, as the bare bands' conductivity masses, averaged over each edge's carriers at 300 K", "program": "The DFT code and BoltzTraP2 26.3.1", "known_error": "We have no test on bands as narrow as its holes', whose masses depend strongly on the functional, and whose real carriers often hop as small polarons, while in our tests the electrons' masses of 12 semiconductors were 8% off HSE06's."}, "notes": ["A carrier's mass is the harmonic mean over directions.", "The distance to the next band is the least at one k-point, among the states within 0.1 eV of the edge.", "A density-of-states mass gives the effective density of states at 300 K, and can lie under the conductivity mass where a band isn't parabolic.", "The remaining notes are on the crystal's structure and ground state.", "The gap in r²SCAN is typically 20 to 30% too narrow, by our tests."], "values": {"electron_mass_mₑ": 0.54, "electron_masses_by_direction_mₑ": {"along b": 0.51, "along c": 0.53, "along a": 0.57}, "electron_density_of_states_mass_mₑ": 0.53, "effective_density_of_conduction_states_at_300_K_per_cm3": 9.6e+18, "conduction_bottom_at": "Γ", "distance_to_the_next_conduction_band_eV": 1.18, "hole_mass_mₑ": 19, "hole_masses_by_direction_mₑ": {"along b": 11, "along a": 23, "along c": 47}, "hole_density_of_states_mass_mₑ": 15, "effective_density_of_valence_states_at_300_K_per_cm3": 1.5e+21, "valence_top_at": "Γ", "distance_to_the_next_valence_band_eV": 0.0}, "structure": {"cell": {"a": 8.271, "b": 8.116, "c": 9.175}, "sites": [["Sr", "4c", 0.1117, 0.25, 0.0702], ["Ge", "8d", 0.052, 0.0528, 0.6898], ["B", "8d", 0.2408, 0.0859, 0.4183], ["O", "4c", 0.3075, 0.25, 0.4357], ["O", "4c", 0.4697, 0.25, 0.8288], ["O", "8d", 0.108, 0.0862, 0.3145], ["O", "8d", 0.1246, 0.0267, 0.8674], ["O", "8d", 0.1951, 0.0038, 0.558]], "relaxed_in": "r²SCAN", "starting_structure": "a measured one from the Crystallography Open Database"}, "ground_state": {"method": "r²SCAN", "program": "dft", "energy_above_hull_meV_per_atom": 6, "magnetic_order": "none"}, "run_times": {"this_property": ["r²SCAN single point with band energies, 5 runs (52 atoms, 3×3×3 k-mesh): from 16 s (bands at 26 k-points) to 1.8 min (bands at 320 k-points) on 16 vCPUs (AMD EPYC), summing to 5.7 min.", "BoltzTraP2, band interpolation and Boltzmann transport (52 atoms, 9 bands, 321 irreducible k-points): 3 s on 4 vCPUs (Intel Xeon).", "Together these used 92 vCPU-minutes."]}}